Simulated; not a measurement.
{"formula": "Y1.8Sc0.2Si2O7", "space_group": "C2/m", "property": "random alloy", "of": {"alloy": "(Y1-xScx)2Si2O7", "x": 0.1}, "method": {"name": "r²SCAN on a special quasirandom cell of 110 atoms, at 0 K and without the entropy of mixing; the gap is HSE06's without spin–orbit coupling, self-consistent on one k-point, plus what a dense mesh adds in the end members, and with degenerate band edges averaged", "program": "The DFT code, and icet 4.0 for the arrangement"}, "notes": ["In our tests two codes' mixing energies differed by up to 1.3 meV per atom, which here would be 0.08 eV in the interaction parameter.", "The cell holds only 2 Sc atoms, so it is a rough stand-in for a random alloy, above all for the bowing.", "The distances are means over each shared site's 6 nearest atoms.", "Our list of phases has no other structure of this formula, so none was compared.", "Coordinates of k are in the reciprocal axes of the conventional cell."], "caution": "Some of these results are doubtful; see the notes after them.", "structure": {"cell": {"a": 6.85, "b": 8.931, "c": 4.724, "beta": 101.82}, "sites": [[{"Y": 0.9, "Sc": 0.1}, "4g", 0, 0.3065, 0], ["Si", "4i", 0.2184, 0, 0.4128], ["O", "2c", 0, 0, 0.5], ["O", "4i", 0.3806, 0, 0.7154], ["O", "8j", 0.2359, 0.1498, 0.222]], "relaxed_in": "r²SCAN", "starting_structure": "one between the relaxed Y2Si2O7 and Sc2Si2O7, both begun in the structure of Y2Si2O7, which is a measured one from the Crystallography Open Database"}, "values": {"band_gap_eV": 6.61, "band_gap_with_spin_orbit_eV": 6.61, "gap_type": null, "valence_top_at": "Γ", "conduction_bottom_at": "Γ", "gaps_to_the_conduction_edge_at_other_points_eV": {"zone-boundary point k = (0, 1, 0)": 6.76}, "bowing_at_this_x_eV": 0.06, "end_members_gaps_in_this_structure_eV": {"Y2Si2O7": 6.6, "Sc2Si2O7": 6.39}, "mixing_energy_meV_per_atom": 2.5, "interaction_parameter_eV_per_shared_site": 0.152, "formation_energy_eV_per_atom": -3.496, "density_g_per_cm3": 3.96, "volume_Å3_per_atom": 12.86, "volume_above_vegards_law_percent": -0.1, "mean_nearest_neighbour_distances_Å": {"Y–O": 2.27, "Sc–O": 2.15}}, "ground_state": {"method": "r²SCAN", "program": "dft", "energy_above_hull_meV_per_atom": 2}, "notes_on_the_results": {"notes": ["The direct and indirect gaps are too close to tell which is the smaller.", "The bowing is of the gap at Γ, which is 6.60 eV in Y2Si2O7 and 6.79 in Sc2Si2O7.", "The structure is the supercell's average, in Y2Si2O7's symmetry, and the atoms lie up to 0.22 Å from its sites. A learned potential took the relaxation's first steps, and DFT finished it.", "The formation energy is relative to hcp Y (ferromagnetic in r²SCAN, unlike the real metal; the moments lower it by about 40 meV per atom), hcp Sc (ferromagnetic in r²SCAN, unlike the real metal; the moments lower it by about 40 meV per atom), diamond Si and O₂ molecules."], "on_the_method": {"known_error": "In our tests on 19 crystals other than halides to which it gave over 6 eV, HSE06 missed the measured gap, mostly an edge of absorption, by 0.65 eV on average, and was usually too narrow."}}, "run_times": {"this_property": ["r²SCAN single point, 6 runs (11 atoms): from 7 s (80 k-points) to 16 s (288 k-points) on 4 vCPUs (AMD EPYC), summing to 65 s.", "r²SCAN relaxation, 2 runs (11 atoms, 4 steps): 5 s (75 k-points) and 13 s (80 k-points) on 4 vCPUs (AMD EPYC).", "r²SCAN relaxation (110 atoms, 2×2×2 k-mesh, 4 steps): 56 s on 16 vCPUs (AMD EPYC).", "r²SCAN single point with band energies, 3 runs: from 4 s (11 atoms, 75 k-points, bands at 129 k-points) to 20 s (110 atoms, 1 k-point, bands at 5 k-points) on 16 vCPUs (AMD EPYC), summing to 31 s.", "r²SCAN single point with band energies, 4 runs (11 atoms): from 5 s (75 k-points, bands at 5 k-points) to 7 s (80 k-points, bands at 11 k-points) on 4 vCPUs (AMD EPYC), summing to 22 s.", "The learned potential PET-MAD, first guess at the structure, which DFT may not use (11 atoms): 12 s on 4 vCPUs (AMD EPYC).", "The learned potential PET-MAD, relaxations of the shaken end members, with the choice of their supercell (110 atoms): 77 s on 4 vCPUs (AMD EPYC).", "HSE06 single point with band energies, 4 runs (11 atoms, bands at 4 k-points): from 12 s (36 k-points) to 19 s (10 k-points) on 16 vCPUs (AMD EPYC), summing to 58 s.", "icet and the learned potential PET-MAD, search for a special quasirandom structure, and its relaxation to start DFT from (110 atoms): 67 s on 4 vCPUs (AMD EPYC).", "r²SCAN+SOC single point with band energies, 2 runs (11 atoms, 10 k-points, bands at 4 k-points): 8 s each on 4 vCPUs (AMD EPYC).", "HSE06 single point with unfolded bands (110 atoms, 1 k-point, bands at 4 k-points): 21 min on 16 vCPUs (AMD EPYC).", "Together these used 6.6 vCPU-hours.", "Its runs, timed or not, include those on its pure end members."]}}